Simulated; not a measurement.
{"material": "amorphous Ti₀.₇Zr₀.₃O₂ on GaN", "family": "amorphous insulators on GaN and silicon carbide", "design": {"channel": "GaN", "host": "Ti", "guest": "Zr", "share": 0.3, "nitrogen": 0}, "what": "one cell of amorphous Ti₀.₇Zr₀.₃O₂", "formula": "Ti24Zr10O68", "method": "Quenched from the melt with the learned potential PET-MAD, which also gave the vibrations, and relaxed with its cell in r²SCAN (our DFT code). The gap with vibrations is from one snapshot, so its difference from the gap at rest is noisy. A gap is at Γ. It passes over one filled level for every 20 anions, and up to as many empty ones that are spread over fewer than ten atoms. The number of empty levels that are passed over is 1 in r²SCAN, 0 in HSE06, and in dielectric-dependent PBE0 0 at rest and 0 in the snapshot. So those four gaps may not all end on the same level. With no empty level passed over in each, and the same filled ones, the gaps would be 3.40, 4.62, 5.20 and 5.08 eV. Our DFT code is version 0.2.0, and VASP is version 6.6.1, in our patched build r10. PET-MAD gives forces in two ways, as the gradient of its energy and by a quicker direct prediction, which needn't agree with it. This cell was quenched with the gradient, and the glasses in the method's own check against measurements with the direct forces. The optical permittivity is from r²SCAN in VASP.", "check_against_measurements": {"summary": "Barriers for holes were compared with 18 photoemission values from three groups, mostly of simple oxides on GaN. A change of insulator within one group's values was 0.63 eV off, against 1.03 eV for predicting no change, but among the metal oxides alone it was hardly better than predicting no change. Barriers for electrons failed the same check (1.6 eV off, no better than no change), and oxynitrides, the interface's own dipole and the other properties are unchecked.", "properties": {"barrier for holes": {"bar": "missed, with an error in a change of 0.63 eV, where 0.5 was allowed and predicting no change gives 1.03", "least_change_taken_as_resolved": "0.65 eV"}}, "failed": {"barrier for electrons": "an error in a change of 1.63 eV, against a bar of 0.50 and 1.60 for predicting no change"}}, "known_limit": "Against 12 measured cases on GaN and SiC, ten of this method's conduction edges were within about 0.8 eV, as often high as low. MgO's was about 3 eV too low, and that of an oxide of Al and Ti 1.5 eV too high. So a change in the barrier for electrons between insulators was no better than predicting none.", "caveats": ["By our own rule, a cell is partly crystallised if its cations' strongest Bragg peak is over half a perfect crystal's. Glassy ones have 0.15 to 0.4 of it, and some lie between.", "The hybrid's gaps of these glasses can miss those of real films by about 2 eV either way. Silica's is 9.9 eV against a measured 8.9 (Afanas'ev and Stesmans, 2000), and MgO's barriers on GaN are 2.3 eV for holes and 0.1 for electrons, against a measured 1.2 and 2.8 (Supardan and colleagues, 2019)."], "quench_ps": 14.1, "partly_crystallised": false, "density_g_cm3": 3.659, "optical_permittivity_zz": 4.326, "gap_ev": {"r2scan": 3.503, "hse06": 4.617, "dielectric_dependent_pbe0": 5.204, "dielectric_dependent_pbe0_with_vibrations": 5.077}, "cations": {"Ti": {"anions_around": 5.333, "median_bond_angstrom": 1.916}, "Zr": {"anions_around": 6.3, "median_bond_angstrom": 2.12}}, "largest_force_left_ev_angstrom": 0.06, "structure_from_learned_potential": {"lattice_angstrom": [[11.27, 0.0, 0.0], [0.0, 11.27, 0.0], [0.0, 0.0, 11.27]], "sites_fractional": [["Ti", 0.7708, 0.6883, 0.0549], ["O", 0.7659, 0.8443, 0.3715], ["Ti", 0.8768, 0.3558, 0.7632], ["O", 0.5333, 0.8376, 0.4628], ["Zr", 0.6971, 0.8765, 0.7916], ["O", 0.6442, 0.7017, 0.1668], ["O", 0.0797, 0.4935, 0.4618], ["Ti", 0.2683, 0.5827, 0.5236], ["O", 0.5223, 0.1338, 0.0484], ["O", 0.4849, 0.7188, 0.9818], ["O", 0.3825, 0.9526, 0.0528], ["Ti", 0.5652, 0.3049, 0.098], ["O", 0.7387, 0.7265, 0.8935], ["O", 0.2066, 0.1808, 0.5869], ["O", 0.6353, 0.6407, 0.4271], ["Ti", 0.6689, 0.0948, 0.9823], ["Zr", 0.438, 0.3714, 0.3495], ["Ti", 0.0246, 0.0949, 0.3662], ["Ti", 0.1635, 0.4806, 0.7332], ["Ti", 0.019, 0.8075, 0.1676], ["O", 0.6591, 0.5728, 0.6418], ["O", 0.635, 0.5355, 0.0061], ["O", 0.4146, 0.0317, 0.5264], ["O", 0.1821, 0.6205, 0.659], ["O", 0.5503, 0.3944, 0.4747], ["O", 0.994, 0.4106, 0.2221], ["O", 0.5607, 0.7465, 0.7448], ["O", 0.8685, 0.5523, 0.0536], ["O", 0.5409, 0.97, 0.727], ["Ti", 0.2111, 0.1601, 0.7455], ["O", 0.9375, 0.7133, 0.5078], ["Zr", 0.4145, 0.9294, 0.8609], ["Zr", 0.8547, 0.8673, 0.5273], ["Ti", 0.9258, 0.0402, 0.8079], ["O", 0.589, 0.925, 0.9552], ["O", 0.7471, 0.0473, 0.8442], ["O", 0.2054, 0.589, 0.1992], ["Ti", 0.5072, 0.5905, 0.1101], ["Ti", 0.5618, 0.9787, 0.5636], ["O", 0.3347, 0.2433, 0.4219], ["Ti", 0.6286, 0.7876, 0.3286], ["O", 0.3145, 0.7906, 0.8367], ["O", 0.5177, 0.4564, 0.2035], ["Ti", 0.267, 0.7173, 0.2644], ["O", 0.1389, 0.4002, 0.0609], ["O", 0.0087, 0.4331, 0.7237], ["O", 0.794, 0.366, 0.614], ["O", 0.3428, 0.0447, 0.2809], ["Zr", 0.1694, 0.326, 0.4706], ["Ti", 0.352, 0.6417, 0.8951], ["O", 0.4201, 0.631, 0.5618], ["O", 0.6827, 0.2647, 0.9748], ["O", 0.1454, 0.0153, 0.427], ["O", 0.754, 0.4574, 0.8297], ["O", 0.738, 0.3646, 0.1599], ["Zr", 0.702, 0.471, 0.4956], ["O", 0.4273, 0.7234, 0.2066], ["O", 0.3661, 0.5433, 0.039], ["O", 0.9265, 0.1979, 0.2369], ["Ti", 0.8464, 0.3425, 0.2754], ["Ti", 0.5031, 0.8519, 0.1007], ["O", 0.6789, 0.0843, 0.5424], ["O", 0.4778, 0.2364, 0.2265], ["O", 0.9057, 0.3355, 0.9299], ["O", 0.9423, 0.9892, 0.9602], ["O", 0.2724, 0.2227, 0.0911], ["O", 0.9947, 0.238, 0.4699], ["O", 0.5726, 0.9131, 0.2259], ["Ti", 0.0898, 0.2723, 0.1613], ["O", 0.2486, 0.418, 0.6083], ["Ti", 0.2981, 0.0839, 0.4315], ["Ti", 0.9726, 0.5943, 0.4059], ["O", 0.1752, 0.8356, 0.2153], ["Ti", 0.928, 0.0663, 0.1044], ["O", 0.0451, 0.1686, 0.0529], ["Ti", 0.7825, 0.4112, 0.9907], ["O", 0.8529, 0.8061, 0.1096], ["O", 0.0598, 0.7193, 0.0436], ["O", 0.3275, 0.0698, 0.8104], ["Zr", 0.2915, 0.3772, 0.9709], ["O", 0.2151, 0.5358, 0.8825], ["O", 0.0794, 0.0764, 0.7773], ["Zr", 0.826, 0.1949, 0.5399], ["O", 0.9934, 0.6684, 0.2583], ["O", 0.8796, 0.9114, 0.7166], ["O", 0.4645, 0.3459, 0.9879], ["O", 0.9907, 0.978, 0.2264], ["O", 0.7638, 0.0746, 0.1035], ["O", 0.2951, 0.4639, 0.3927], ["O", 0.234, 0.7029, 0.4217], ["Ti", 0.5615, 0.7004, 0.5722], ["O", 0.446, 0.5463, 0.8112], ["O", 0.8829, 0.1907, 0.7197], ["Ti", 0.3819, 0.1154, 0.1433], ["O", 0.2221, 0.31, 0.8188], ["O", 0.1446, 0.2177, 0.3064], ["O", 0.9063, 0.0319, 0.4715], ["Zr", 0.056, 0.553, 0.1123], ["O", 0.6961, 0.8443, 0.6063], ["O", 0.7562, 0.2916, 0.4011], ["Zr", 0.6188, 0.5915, 0.8238], ["O", 0.841, 0.5002, 0.3767]]}, "structure_after_r2scan": {"lattice_angstrom": [[11.631, -0.093, -0.081], [-0.093, 11.0, -0.181], [-0.081, -0.181, 11.174]], "sites_fractional": [["Ti", 0.7765, 0.7055, 0.0611], ["O", 0.7569, 0.8413, 0.3698], ["Ti", 0.8747, 0.3682, 0.7717], ["O", 0.5319, 0.8381, 0.4668], ["Zr", 0.7024, 0.8789, 0.7911], ["O", 0.6449, 0.711, 0.1613], ["O", 0.081, 0.4996, 0.457], ["Ti", 0.2683, 0.5995, 0.5209], ["O", 0.5289, 0.1303, 0.0565], ["O", 0.4912, 0.7114, 0.976], ["O", 0.3924, 0.9438, 0.0439], ["Ti", 0.5571, 0.3078, 0.0955], ["O", 0.738, 0.7298, 0.8993], ["O", 0.2194, 0.1774, 0.5853], ["O", 0.6267, 0.6346, 0.4271], ["Ti", 0.6692, 0.0969, 0.9819], ["Zr", 0.4363, 0.3769, 0.3523], ["Ti", 0.0333, 0.0915, 0.367], ["Ti", 0.1455, 0.5153, 0.7258], ["Ti", 0.0296, 0.8091, 0.1676], ["O", 0.6508, 0.5726, 0.6457], ["O", 0.6236, 0.521, 0.0087], ["O", 0.4365, 0.051, 0.521], ["O", 0.175, 0.6507, 0.6494], ["O", 0.5551, 0.3833, 0.4732], ["O", 0.9812, 0.4153, 0.2185], ["O", 0.5551, 0.7535, 0.7532], ["O", 0.8582, 0.5623, 0.0635], ["O", 0.5522, 0.9769, 0.7245], ["Ti", 0.2159, 0.1341, 0.7405], ["O", 0.9335, 0.7177, 0.5067], ["Zr", 0.4278, 0.9085, 0.8499], ["Zr", 0.8473, 0.8709, 0.5264], ["Ti", 0.9307, 0.0429, 0.806], ["O", 0.5964, 0.9246, 0.9547], ["O", 0.7509, 0.0524, 0.8456], ["O", 0.1984, 0.5913, 0.1943], ["Ti", 0.5037, 0.5891, 0.1082], ["Ti", 0.5718, 0.9849, 0.5632], ["O", 0.3283, 0.2477, 0.4158], ["Ti", 0.6212, 0.7852, 0.3296], ["O", 0.3186, 0.773, 0.832], ["O", 0.515, 0.4614, 0.2095], ["Ti", 0.2728, 0.7209, 0.2552], ["O", 0.1351, 0.3935, 0.0641], ["O", 0.9953, 0.4613, 0.737], ["O", 0.795, 0.3679, 0.6193], ["O", 0.3438, 0.0417, 0.2805], ["Zr", 0.172, 0.3273, 0.4749], ["Ti", 0.3556, 0.6272, 0.8924], ["O", 0.4162, 0.6374, 0.5675], ["O", 0.674, 0.2692, 0.9729], ["O", 0.1547, 0.0183, 0.4225], ["O", 0.7504, 0.4636, 0.8347], ["O", 0.7328, 0.3648, 0.1662], ["Zr", 0.7011, 0.4673, 0.4995], ["O", 0.4318, 0.723, 0.2041], ["O", 0.3638, 0.5385, 0.0399], ["O", 0.9235, 0.1958, 0.2426], ["Ti", 0.8407, 0.3407, 0.2777], ["Ti", 0.5144, 0.8548, 0.0977], ["O", 0.7058, 0.0702, 0.5467], ["O", 0.4687, 0.2411, 0.2261], ["O", 0.8978, 0.3448, 0.9394], ["O", 0.9394, 0.9801, 0.954], ["O", 0.2756, 0.2042, 0.0809], ["O", 0.0059, 0.2404, 0.4796], ["O", 0.5679, 0.9184, 0.2335], ["Ti", 0.0694, 0.2737, 0.1643], ["O", 0.2306, 0.4301, 0.6209], ["Ti", 0.3081, 0.0843, 0.4341], ["Ti", 0.9704, 0.5946, 0.4043], ["O", 0.1841, 0.8386, 0.2019], ["Ti", 0.9219, 0.0533, 0.1028], ["O", 0.0278, 0.1651, 0.05], ["Ti", 0.7724, 0.416, 0.9971], ["O", 0.8626, 0.8262, 0.1162], ["O", 0.0521, 0.7149, 0.0374], ["O", 0.331, 0.0383, 0.7936], ["Zr", 0.283, 0.3596, 0.9726], ["O", 0.2175, 0.5262, 0.8743], ["O", 0.0792, 0.0564, 0.7646], ["Zr", 0.8409, 0.1955, 0.5426], ["O", 0.9965, 0.6731, 0.2588], ["O", 0.8743, 0.913, 0.7131], ["O", 0.4539, 0.3366, 0.9875], ["O", 0.0024, 0.9797, 0.2271], ["O", 0.7657, 0.0757, 0.1013], ["O", 0.2965, 0.4707, 0.4026], ["O", 0.2471, 0.7181, 0.4152], ["Ti", 0.5607, 0.7004, 0.575], ["O", 0.4496, 0.5343, 0.8064], ["O", 0.8932, 0.1981, 0.725], ["Ti", 0.3838, 0.1079, 0.1401], ["O", 0.2237, 0.2755, 0.8271], ["O", 0.138, 0.2264, 0.3018], ["O", 0.9179, 0.0288, 0.4694], ["Zr", 0.049, 0.5494, 0.1085], ["O", 0.6953, 0.8318, 0.6079], ["O", 0.7619, 0.286, 0.4065], ["Zr", 0.6125, 0.5913, 0.8303], ["O", 0.8383, 0.5003, 0.382]]}, "run_times": ["r²SCAN and HSE06 on the channel's crystal in our DFT code (4 atoms): 11 s on 16 vCPUs (Intel Xeon).", "melt and quench of the insulator on the channel with PET-MAD, 10 runs (285 atoms): 976 to 1,726 s each on 16 vCPUs (AMD EPYC, Intel Xeon).", "r²SCAN relaxation of the stack in our DFT code, 10 runs (375 atoms): 345 to 921 s each on 16 vCPUs (AMD EPYC, Intel Xeon).", "melt, quench and vibrations of the glass with PET-MAD, on its energy's gradient, 6 runs (102 atoms): 3,363 to 4,327 s each on 4 vCPUs (AMD EPYC).", "r²SCAN relaxation of the glass in our DFT code, 6 runs (102 atoms): 132 to 402 s each on 16 vCPUs (AMD EPYC).", "levels of the glass in our DFT code, once with HSE06 and twice with dielectric-dependent PBE0, 6 runs (102 atoms): 235 to 548 s each on 16 vCPUs (AMD EPYC)."]}